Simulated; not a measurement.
{"formula": "NbIrCuGa", "space_group": "F-43m", "property": "refractive index and optical absorption", "method": {"name": "r²SCAN by independent particles, moved to HSE06's gap, without excitons, local fields, phonons or spin–orbit coupling", "program": "dft", "known_error": "In our tests on 54 crystals with direct gaps over 1.2 eV, it missed the refractive index measured below the gap by 3% on average, while Abbe numbers were about a quarter too high, and absorption near the edge was often only half the measured."}, "notes": ["If p, d or f levels of Ir form a band edge, spin–orbit coupling mixes them, which can brighten a weak or forbidden transition, though not one that parity forbids.", "The onsets share the error of HSE06's gap. In our tests on nine compounds of Pd, Pt or Ir without moments, none an oxide, fluoride or chloride, HSE06 missed the measured gap by 0.3 eV on average, either way.", "Coordinates of k are in the reciprocal axes of the conventional cell.", "The remaining notes are on the crystal's structure and ground state.", "In an intermetallic compound, boride, carbide or silicide of a transition metal, the gap in r²SCAN can be too wide as well as too narrow."], "caution": "Some of these results are doubtful; see the notes after them.", "values": {"refractive_index_at_long_wavelengths": 4.87, "electronic_permittivity": 23.7, "refractive_index_at_589_nm": 6.26, "abbe_number": null, "onset_of_direct_absorption_at_1_per_μm_eV": 1.6, "onset_above_band_gap_eV": 0.82, "onset_of_direct_absorption_at_10_per_μm_eV": 1.63, "direct_absorption_at_589_nm_per_μm": 44, "efficiency_of_an_ideal_solar_cell_0.5_μm_thick_by_direct_absorption_percent": 11.1}, "structure": {"cell": {"a": 6.161}, "sites": [["Nb", "4a", 0, 0, 0], ["Ir", "4c", 0.25, 0.25, 0.25], ["Cu", "4d", 0.75, 0.75, 0.75], ["Ga", "4b", 0.5, 0.5, 0.5]], "relaxed_in": "r²SCAN", "starting_structure": "a calculated one from the Open Quantum Materials Database"}, "ground_state": {"method": "r²SCAN", "program": "dft", "energy_above_hull_meV_per_atom": 85, "magnetic_order": "none"}, "notes_on_the_results": {"notes": ["Every transition is moved up by 0.50 eV, which makes the least direct gap 1.60 eV, as in HSE06. The band gap in HSE06 is 0.78 eV, and without phonons nothing is absorbed between the two.", "The transition across r²SCAN's least direct gap, at a point near k = (0.67, 0.67, 0), is weak: its Kane energy 2|p|²/m is 0.33 eV, as a mean over polarisations. The first transition at that point whose mean Kane energy is 1 eV or more lies 1.20 eV higher. But absorption is strong just above that gap, so the transition across the least direct gap doesn't describe the edge.", "Up to 9 eV, the mean ε₂, smoothed by 0.1 eV, has peaks of 48 at 2.5 eV, 28 at 4.4 eV, 11 at 6.7 eV and 8.0 at 8.6 eV.", "Light of 589 nm lies above the direct gap, so the index there is the real part of a complex one, which we haven't tested and which can change fast with the wavelength. The index doesn't rise from 656 nm to 486, where it is 6.68 and 6.02, so it has no Abbe number.", "Sunlight (AM1.5G) offers 55.7 mA/cm² above the band gap of 0.78 eV, of which a film 500 nm thick on a mirror, with no reflection at its front, absorbs 25.3 by direct transitions. With only the radiative loss of a perfect absorber with that gap, a film's efficiency would be 11.1%. With so indirect a gap a real film also absorbs with a phonon's help, as silicon does, and could be far more efficient.", "Spin–orbit coupling, which is left out, narrows the least direct gap by 0.15 eV, and may move the onsets by as much."]}, "run_times": {"this_property": ["HSE06 single point with band energies (4 atoms, 6×6×6 k-mesh, bands at 1 k-point): 14 s on 16 vCPUs (Intel Xeon).", "r²SCAN single point with independent-particle optics (4 atoms, 8×8×8 k-mesh, 55 bands, k·p interpolation between the k-points): 26 s on 4 vCPUs (Intel Xeon).", "r²SCAN single point with independent-particle optics (4 atoms, 8×8×8 k-mesh, 1 k-point for the optics, 17 empty bands): 13 s on 4 vCPUs (Intel Xeon).", "Together these used 6.3 vCPU-minutes."]}}